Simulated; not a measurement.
{"material": "amorphous SiO₂/largely crystalline HfO₂ with an oxide layer of 75% Po and 25% Dy", "family": "dipole layers between amorphous silica and largely crystalline hafnia", "design": {"dopant": "Dy", "codopant": "Po", "share": 75}, "added_cations_1e14_per_cm2": {"Dy": 1.81, "Po": 5.44}, "method": "Learned potentials made this structure. NEP89 quenched the two films, and PET-MAD relaxed them, and then, with every mass set to 25 u, melted the middle of the stack at 5000 K, held it at 3200 K for 4.5 ps, cooled it to 1400 K in 9 ps and then to 100 K, and relaxed it. r²SCAN in our DFT code at 500 eV (PAW, Γ point, dipole correction) then relaxed it for up to 12 steps, towards 0.12 eV/Å. Atoms tagged 0 stayed where the potentials put them, and those tagged 2 moved as one body. The undoped stacks' and crystalline oxides' values were calculated beforehand in our DFT code, with the same PAW files. A threshold shift is the vacuum step of a blank, which is the same stack with a layer of HfO₂, less this stack's. The learned potential is poor for open 4f shells, so it melted Y in place of Dy, and only the DFT relaxation tells the two apart. There Dy is trivalent, with its 4f electrons held in the core, so their levels are left out of the gap.", "check_against_measurements": "This method missed its check: for six elements, differences between mean shifts were 0.32 V off, where 0.25 was allowed and predicting no change gives 0.44. That supports a large change's direction, and not its size. The other quantities are unchecked. Measured with Dy alone, in other stacks: about −0.25 V from a 1 nm cap, of which an unknown share reached the interface (Van Elshocht et al., Journal of Vacuum Science and Technology B 27, 209, 2009). No measured shift was compared for Po.", "limits": "There is no silicon channel, gate metal or fixed charge, and the layer was put at the interface by hand. The potentials have no explicit long-range electrostatics. PET-MAD's energies favour large dipoles more than r²SCAN's do, so it probably exaggerates differences between layers. The slab's free faces can set its gap. The melt's height is fixed by an assumed volume for each oxide, which the added thickness mostly repeats.", "note": "This is one small glass. Its step scatters from glass to glass by 0.6 to 1.2 V, depending on the layer, so only the mean of many is a prediction. A state's shares are as our DFT code divides it among the atoms, and another division would give other shares.", "caution": "Some of these results are doubtful; see the notes after them.", "zero_of_the_shifts": "The blank only adds HfO₂ to HfO₂, which should shift nothing, yet its vacuum step lies 0.26 ± 0.05 V from that of the stack with no layer, for an unknown cause. So the zero of these shifts is unsure by about that much, and those from the blank were mostly more negative than the measured ones.", "threshold_shift_of_all_cells_V": {"mean": -0.756, "standard_error": 0.068, "cells": 127, "mean_from_the_stack_with_no_layer": -0.495}, "r2SCAN": {"vacuum_step_hafnia_less_silica_eV": -0.376, "slab_gap_eV": 2.558, "highest_filled_state_shares": {"O": 0.95, "Si": 0.0, "Hf": 0.04, "Po": 0.0, "Dy": 0.0}, "lowest_empty_state_shares": {"O": 0.48, "Si": 0.03, "Hf": 0.0, "Po": 0.48, "Dy": 0.0}, "threshold_shift_V": -1.623, "largest_force_left_eV_per_angstrom": 0.276, "dopants": {"Dy": {"effective_coordination_number": 5.17, "oxygen_bond_angstrom": 2.251, "share_of_its_oxygens_on_Si": 0.36, "share_of_its_oxygens_on_Hf": 0.45}, "Po": {"effective_coordination_number": 3.72, "oxygen_bond_angstrom": 2.087, "share_of_its_oxygens_on_Si": 0.43, "share_of_its_oxygens_on_Hf": 0.38}}, "Si_O_Si_bridges": 40, "oxygens_on_one_Si": 16, "O_O_bonds": 0}, "HSE06_on_that_structure": {"vacuum_step_hafnia_less_silica_eV": -0.453, "slab_gap_eV": 3.609}, "structure_from_the_learned_potentials": {"cell_angstrom": [10.5, 10.5, 30.0], "elements": "O O O O Si O O Si O O O Si O O Si O O Si O O O O O O O O O O Si O Si O Si O O Si O Si O O O O Si O Si O O Si O O Si Si Si O O Si O O O O O Si Si O Si Si O Si Si Si O O O O O O O O O O O Hf Hf O Hf Hf O O O O O O O O O O O O O Hf O Hf O Hf O O O Hf O O O O Hf O O O O O Hf O Hf O Hf Hf Hf Hf Hf Hf Hf Hf O O O Hf Hf O O Hf O O O Hf O Hf Po O O O O O O O O Po O Po Po Po O Dy Dy Po O O O O O", "tags": "10111101010011110011001101001001100010001001010101010111000000010100100111211111222121211122212122222212121112221111221211211111212212222222111211111111111111111111111", "positions_angstrom": [[1.579, 1.993, 10.129], [8.316, 8.392, 5.664], [5.167, 8.06, 11.902], [4.449, 4.741, 9.395], [4.778, 4.323, 10.902], [9.306, 6.103, 10.339], [6.318, 6.711, 5.485], [3.996, 7.039, 11.507], [1.421, 1.264, 5.739], [6.75, 1.769, 9.614], [6.534, 1.057, 6.164], [5.37, 5.598, 6.177], [5.763, 10.187, 10.803], [4.754, 5.641, 11.825], [7.541, 2.778, 10.616], [0.552, 5.666, 12.267], [9.181, 1.003, 5.805], [1.27, 0.757, 9.036], [0.797, 10.037, 9.991], [8.642, 6.665, 12.962], [0.269, 9.429, 5.94], [5.67, 9.144, 5.972], [3.948, 1.384, 14.834], [3.561, 7.107, 9.876], [2.613, 5.385, 7.78], [9.489, 7.17, 16.871], [7.86, 4.992, 8.341], [8.038, 2.604, 7.522], [2.494, 1.3, 14.013], [3.978, 0.631, 5.94], [2.709, 4.539, 6.396], [0.646, 7.334, 14.278], [5.989, 9.419, 12.193], [3.137, 3.019, 6.693], [5.168, 0.045, 8.237], [8.206, 8.943, 8.564], [4.147, 1.509, 10.118], [0.126, 0.5, 6.323], [1.202, 4.577, 5.804], [2.591, 0.856, 8.109], [2.715, 7.173, 12.483], [9.595, 8.329, 7.985], [6.825, 8.054, 6.246], [7.614, 9.534, 12.504], [2.78, 1.459, 6.608], [3.509, 3.478, 11.497], [8.992, 4.563, 6.002], [1.589, 6.362, 13.378], [10.44, 6.802, 6.011], [8.226, 1.929, 11.822], [10.389, 5.257, 6.484], [2.948, 2.033, 11.04], [3.793, 6.082, 8.621], [1.391, 2.421, 14.369], [8.904, 3.572, 10.069], [0.16, 3.777, 17.661], [3.939, 5.173, 5.508], [8.042, 10.459, 7.999], [7.034, 8.044, 7.875], [0.086, 0.824, 7.935], [4.993, 6.322, 7.577], [9.786, 8.22, 6.37], [7.77, 4.099, 6.992], [8.25, 8.96, 10.148], [9.235, 4.966, 9.211], [5.477, 0.749, 9.663], [6.305, 4.276, 6.333], [5.329, 0.082, 6.614], [9.765, 6.586, 11.817], [7.97, 1.132, 6.887], [10.423, 5.112, 8.119], [9.64, 1.066, 13.941], [1.366, 7.447, 19.613], [10.187, 3.576, 20.869], [5.711, 7.082, 24.461], [9.696, 7.076, 20.874], [4.534, 3.586, 20.861], [3.15, 0.216, 17.261], [4.688, 1.856, 18.898], [7.649, 6.052, 15.513], [8.473, 1.83, 22.698], [1.753, 8.827, 24.087], [4.34, 0.078, 22.988], [5.445, 10.005, 13.596], [9.587, 3.58, 22.988], [5.926, 5.18, 20.464], [5.752, 5.325, 22.505], [4.707, 5.336, 18.88], [6.903, 6.962, 19.992], [6.958, 10.202, 19.951], [8.153, 7.076, 24.513], [2.901, 0.078, 24.511], [3.224, 5.328, 22.699], [4.585, 0.087, 20.878], [0.46, 7.08, 24.459], [2.289, 5.119, 19.914], [5.711, 3.578, 24.462], [0.503, 8.826, 22.502], [2.901, 3.578, 24.515], [1.753, 5.328, 24.087], [8.152, 0.077, 24.511], [7.005, 8.827, 24.088], [2.333, 2.098, 19.828], [1.753, 1.826, 24.087], [4.18, 8.78, 19.047], [0.501, 5.328, 22.501], [9.71, 0.2, 20.923], [7.777, 10.198, 18.002], [10.421, 8.088, 11.672], [3.224, 1.829, 22.698], [8.475, 8.827, 22.698], [8.473, 5.329, 22.697], [0.011, 8.898, 20.182], [9.473, 9.435, 18.601], [2.683, 1.182, 12.394], [10.048, 3.455, 16.227], [8.152, 3.579, 24.515], [5.751, 1.82, 22.505], [3.23, 6.903, 19.119], [0.501, 1.819, 22.503], [3.402, 3.627, 19.006], [6.937, 8.331, 17.676], [7.004, 1.826, 24.089], [5.754, 8.64, 20.361], [3.311, 0.246, 19.27], [0.365, 5.491, 20.326], [0.411, 1.739, 20.316], [9.255, 7.293, 14.838], [4.338, 3.579, 22.991], [6.192, 1.782, 20.242], [2.901, 7.078, 24.512], [5.752, 8.826, 22.504], [8.602, 0.665, 16.366], [9.59, 0.079, 22.986], [7.004, 5.328, 24.089], [3.224, 8.828, 22.698], [0.461, 3.58, 24.457], [4.339, 7.08, 22.988], [5.711, 0.079, 24.461], [0.46, 0.078, 24.459], [6.724, 3.105, 15.175], [3.205, 5.093, 16.06], [1.5, 10.252, 19.891], [9.59, 7.079, 22.986], [3.989, 9.907, 15.571], [8.883, 4.104, 13.691], [1.963, 10.41, 14.703], [4.099, 3.566, 17.043], [6.299, 3.732, 11.139], [5.984, 0.058, 16.287], [8.458, 9.037, 14.933], [1.777, 4.071, 17.515], [7.178, 1.634, 18.426], [7.583, 0.298, 14.515], [0.042, 2.245, 18.367], [10.014, 2.803, 12.838], [6.647, 4.808, 14.174], [7.811, 6.517, 17.708], [4.948, 5.39, 15.136], [0.139, 1.405, 16.053], [5.726, 2.208, 16.852], [9.606, 9.875, 11.361], [2.219, 5.258, 14.34], [3.062, 6.7, 17.148], [7.064, 3.602, 20.26], [4.451, 7.012, 20.914], [9.989, 4.963, 18.568]]}, "structure_after_r2SCAN": {"cell_angstrom": [10.5, 10.5, 30.0], "elements": "O O O O Si O O Si O O O Si O O Si O O Si O O O O O O O O O O Si O Si O Si O O Si O Si O O O O Si O Si O O Si O O Si Si Si O O Si O O O O O Si Si O Si Si O Si Si Si O O O O O O O O O O O Hf Hf O Hf Hf O O O O O O O O O O O O O Hf O Hf O Hf O O O Hf O O O O Hf O O O O O Hf O Hf O Hf Hf Hf Hf Hf Hf Hf Hf O O O Hf Hf O O Hf O O O Hf O Hf Po O O O O O O O O Po O Po Po Po O Dy Dy Po O O O O O", "tags": "10111101010011110011001101001001100010001001010101010111000000010100100111211111222121211122212122222212121112221111221211211111212212222222111211111111111111111111111", "positions_angstrom": [[1.567, 2.063, 10.052], [8.316, 8.392, 5.664], [5.347, 8.061, 11.79], [4.428, 4.731, 9.393], [4.78, 4.325, 10.902], [9.377, 6.04, 10.394], [6.318, 6.711, 5.485], [4.112, 7.095, 11.46], [1.421, 1.264, 5.739], [6.717, 1.818, 9.536], [6.534, 1.057, 6.164], [5.37, 5.598, 6.177], [5.792, 10.289, 10.835], [4.782, 5.659, 11.796], [7.525, 2.763, 10.584], [0.763, 5.711, 12.245], [9.181, 1.003, 5.805], [1.27, 0.757, 9.036], [0.809, 10.079, 10.019], [8.855, 6.756, 13.011], [0.269, 9.429, 5.94], [5.67, 9.144, 5.972], [3.92, 1.598, 14.569], [3.62, 7.141, 9.846], [2.613, 5.385, 7.78], [9.766, 7.372, 16.905], [7.86, 4.992, 8.341], [8.038, 2.604, 7.522], [2.432, 1.435, 13.871], [3.978, 0.631, 5.94], [2.709, 4.539, 6.396], [0.868, 7.395, 14.251], [6.063, 9.456, 12.182], [3.137, 3.019, 6.693], [5.168, 0.045, 8.237], [8.206, 8.943, 8.564], [4.135, 1.544, 10.067], [0.126, 0.5, 6.323], [1.202, 4.577, 5.804], [2.591, 0.856, 8.109], [2.858, 7.313, 12.443], [9.595, 8.329, 7.985], [6.825, 8.054, 6.246], [7.684, 9.554, 12.487], [2.78, 1.459, 6.608], [3.51, 3.477, 11.499], [8.992, 4.563, 6.002], [1.799, 6.424, 13.344], [10.44, 6.802, 6.011], [8.214, 1.878, 11.751], [10.389, 5.257, 6.484], [2.929, 2.062, 10.973], [3.793, 6.082, 8.621], [1.352, 2.621, 14.084], [8.892, 3.557, 10.039], [0.521, 3.904, 17.576], [3.939, 5.173, 5.508], [8.042, 10.459, 7.999], [7.034, 8.044, 7.875], [0.086, 0.824, 7.935], [4.993, 6.322, 7.577], [9.786, 8.22, 6.37], [7.77, 4.099, 6.992], [8.276, 8.954, 10.143], [9.235, 4.966, 9.211], [5.472, 0.782, 9.647], [6.305, 4.276, 6.333], [5.329, 0.082, 6.614], [9.93, 6.572, 11.831], [7.97, 1.132, 6.887], [10.423, 5.112, 8.119], [9.662, 1.176, 13.862], [1.728, 7.625, 19.581], [10.521, 3.746, 20.801], [6.026, 7.256, 24.4], [10.03, 7.242, 20.795], [4.884, 3.746, 20.775], [3.255, 0.504, 17.233], [5.069, 2.006, 18.825], [7.963, 6.124, 15.509], [8.788, 2.005, 22.637], [2.068, 9.002, 24.026], [4.655, 0.253, 22.927], [5.52, 10.003, 13.592], [9.902, 3.755, 22.927], [6.24, 5.391, 20.411], [6.066, 5.5, 22.444], [5.062, 5.518, 18.803], [7.219, 7.187, 19.84], [7.288, 10.347, 19.957], [8.468, 7.251, 24.452], [3.216, 0.252, 24.45], [3.539, 5.503, 22.638], [4.903, 0.255, 20.815], [0.775, 7.255, 24.398], [2.632, 5.276, 19.783], [6.026, 3.752, 24.402], [0.818, 9.001, 22.441], [3.216, 3.752, 24.454], [2.068, 5.502, 24.026], [8.467, 0.252, 24.45], [7.32, 9.002, 24.027], [2.662, 2.29, 19.74], [2.068, 2.0, 24.026], [4.48, 8.979, 18.954], [0.816, 5.503, 22.44], [10.026, 0.38, 20.851], [8.206, 10.387, 18.116], [10.536, 8.078, 11.562], [3.539, 2.004, 22.638], [8.79, 9.002, 22.637], [8.788, 5.504, 22.636], [0.4, 9.061, 20.187], [9.926, 9.64, 18.534], [2.583, 1.15, 12.266], [10.324, 3.638, 16.163], [8.467, 3.754, 24.454], [6.066, 1.994, 22.444], [3.56, 7.071, 19.02], [0.816, 1.994, 22.442], [3.771, 3.783, 18.9], [7.285, 8.64, 17.532], [7.319, 2.001, 24.028], [5.997, 8.875, 20.331], [3.614, 0.455, 19.208], [0.718, 5.651, 20.257], [0.74, 1.913, 20.256], [9.501, 7.424, 14.877], [4.653, 3.754, 22.93], [6.514, 2.019, 20.256], [3.216, 7.252, 24.452], [6.067, 9.0, 22.444], [8.633, 0.88, 16.322], [9.905, 0.254, 22.925], [7.319, 5.502, 24.028], [3.539, 9.003, 22.637], [0.776, 3.754, 24.396], [4.654, 7.254, 22.927], [6.026, 0.254, 24.4], [0.775, 0.253, 24.398], [6.952, 3.23, 14.99], [3.556, 5.209, 15.979], [1.87, 10.439, 19.956], [9.904, 7.253, 22.925], [4.08, 10.28, 15.533], [9.07, 4.181, 13.423], [1.87, 10.694, 14.759], [4.564, 3.734, 16.973], [6.296, 3.725, 11.13], [5.98, 0.424, 16.168], [8.731, 9.188, 14.845], [2.151, 4.137, 17.38], [7.633, 1.832, 18.538], [7.682, 0.351, 14.462], [0.364, 2.374, 18.276], [10.077, 2.772, 12.637], [6.92, 4.989, 14.097], [8.05, 6.797, 17.716], [5.261, 5.619, 15.042], [0.222, 1.549, 15.938], [6.306, 2.462, 16.902], [9.632, 9.813, 11.364], [2.518, 5.355, 14.279], [3.366, 6.811, 17.067], [7.391, 3.83, 20.219], [4.79, 7.186, 20.833], [10.412, 5.11, 18.492]]}, "notes_on_the_results": {"known_limit": "Where our DFT code holds a lanthanide's 4f shell in the core, it uses pslibrary's PAW files with an added f projector. That projector was set by agreement with VASP, so a repeat in VASP isn't wholly independent. "}, "run_times": ["melt and quench of 2 cells with the learned potential PET-MAD, 64 runs (167 atoms): 2,096 to 4,806 s each on 4 vCPUs (AMD EPYC, Intel Xeon).", "r²SCAN relaxation in our DFT code, 128 runs (167 atoms): 538 to 2,374 s each on 16 vCPUs (AMD EPYC, Intel Xeon).", "HSE06 single point in our DFT code, 4 runs (167 atoms): 766 to 1,958 s each on 16 vCPUs (AMD EPYC, Intel Xeon)."]}